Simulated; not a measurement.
{"formula": "KS2O3", "space_group": "Cc", "property": "spin–orbit splittings at the band edges", "method": {"name": "r²SCAN with spin–orbit coupling", "program": "dft", "known_error": "In our tests on 11 semiconductors with no atom heavier than tellurium, r²SCAN's split-off energies were typically 5% under the measured ones (in Carrier and Wei, arXiv:cond-mat/0403409), while its gaps are usually too narrow, and its spin splittings have had only one test against measurement (Sakano et al., arXiv:1205.3005)."}, "notes": ["The bands, and so the gap, were made self-consistent with spin–orbit coupling, with no atom moved.", "Coordinates of k are in the reciprocal axes of the conventional cell.", "The remaining notes are on the crystal's structure and ground state.", "The gap in r²SCAN is typically 20 to 30% too narrow, by our tests."], "values": {"r²SCAN_gap_without_the_coupling_eV": 4.16, "r²SCAN_gap_with_the_coupling_eV": 4.16, "valence_top_at": "near k = (1, 0.33, 0)", "conduction_bottom_at": "near k = (0.08, 0.08, 0)", "valence_spin_splitting_meV": 4, "conduction_spin_splitting_meV": 3, "conduction_spin_splitting_coefficient_α_eV_Å": "under 0.05"}, "structure": {"cell": {"a": 22.225, "b": 8.005, "c": 10.137, "beta": 102.48}, "sites": [["K", "4a", 0, 0.0725, 0], ["K", "4a", 0.1551, 0.4118, 0.0613], ["K", "4a", 0.2053, 0.1151, 0.6763], ["K", "4a", 0.2918, 0.3453, 0.3906], ["S", "4a", 0.0099, 0.4468, 0.1759], ["S", "4a", 0.0319, 0.3104, 0.3458], ["S", "4a", 0.0551, 0.3165, 0.7326], ["S", "4a", 0.1188, 0.1941, 0.3451], ["S", "4a", 0.2727, 0.1699, 0.0069], ["S", "4a", 0.3639, 0.3707, 0.7187], ["S", "4a", 0.3688, 0.2108, 0.023], ["S", "4a", 0.3783, 0.1429, 0.8372], ["O", "4a", 0.0136, 0.1993, 0.6497], ["O", "4a", 0.0585, 0.3012, 0.877], ["O", "4a", 0.1153, 0.3315, 0.6979], ["O", "4a", 0.1162, 0.058, 0.4388], ["O", "4a", 0.1179, 0.1438, 0.2062], ["O", "4a", 0.1674, 0.3167, 0.3959], ["O", "4a", 0.2405, 0.299, 0.9168], ["O", "4a", 0.2595, 0.0012, 0.9537], ["O", "4a", 0.2656, 0.1891, 0.1463], ["O", "4a", 0.2972, 0.3908, 0.6711], ["O", "4a", 0.3917, 0.5041, 0.8089], ["O", "4a", 0.395, 0.3293, 0.6102]], "relaxed_in": "r²SCAN", "starting_structure": "a measured one from the Crystallography Open Database"}, "ground_state": {"method": "r²SCAN", "program": "dft", "energy_above_hull_meV_per_atom": 39, "magnetic_order": "none"}, "notes_on_the_results": {"notes": ["Without the coupling, neither edge is a threefold level that lies clear of the other bands, so no split-off energy is given.", "Spins at the valence edge: the band's two branches lie 4.0 meV apart. The edge lies 0.195 Å⁻¹ from the zone-boundary point k = (0.5, 0.5, 0), where time reversal makes them meet, and 6.1 meV higher than the band there. That is more than the splitting, so the edge has been moved by something else, and no linear coefficient describes it.", "Spins at the conduction edge: the band's two branches lie 3.0 meV apart. The edge lies 0.070 Å⁻¹ from Γ, where time reversal makes them meet, and under 1 meV lower than the band there. Near Γ they have no splitting that is linear in k, or one with a coefficient under 0.05 eV Å. The fit gives about 0.025, which is too small to be resolved here."]}, "run_times": {"this_property": ["r²SCAN+SOC single point with band energies (48 atoms, 15 k-points, with a search for the band edges over many further k-points): 5.5 min on 16 vCPUs (AMD EPYC)."]}}